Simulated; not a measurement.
{"material": "amorphous Al₄₇Mg₂₁Ca₂₀Si₁₂ oxynitride with 15% N", "family": "silicate glasses and oxynitrides", "design": {"base": "Al", "second": "Ca", "second_percent": 20, "third": "Si", "third_percent": 12, "fourth": "Mg", "fourth_percent": 21, "nitrogen": 15}, "nominal_atomic_percent": {"Al": 20.79, "Ca": 8.85, "Mg": 9.29, "N": 8.36, "O": 47.4, "Si": 5.31}, "method": "The learned potential PET-MAD-S 1.6 cooled 6 melts of about 97 atoms (starting temperature 3200 to 3600 K) at 70 to 80 K/ps, with its pressure corrected to DFT's, to 45% of their starting temperature, and then to 300 K in a few ps. r²SCAN+rVV10 then relaxed each glass's atoms and volume at 0 K. Springs kept the hot anions from pairing. So fast a quench leaves more disorder than a real glass has, and the composition may really crystallise or unmix. VASP then calculated the cells in r²SCAN+rVV10 at one k-point, without spin. A cell counts as relaxed if no force is over 0.15 eV/Å. A learned potential proposes how the ions follow a strain or a field, and directions in which it slides are pinned. That can leave one cell's modulus a fifth too high. The moduli are Voigt's averages, an upper bound. Neighbours are counted within 1.32 times the cation's usual distance to its three nearest anions, and their means are over the cations. The mean bond length averages each kind of bond's median. The formation energy is from the elements' crystals and molecules, whose runs had their own cutoff and k-meshes, with no correction. The electrons' responses are plain r²SCAN's. The spectrum is of independent electrons on a finer mesh, with the empty bands raised by HSE06's shift. Tauc's line is fitted where α is 30,000 to 200,000 per cm, and no gap is given where it ends well below the cells' lowest transitions. The index is at 633 nm, from ε∞ in a finite field, with that spectrum's dispersion.", "check_against_measurements": {"summary": "Against measurements on dense films and bulk glasses of oxides and oxynitrides, this method's mean error, and its root-mean-square error in a change, were: density 1% low and 5% (45 cases); Young's modulus 18% low and 21% (29 cases); index 1% high and 3% (34 cases); dielectric constant κ 3% low and 37% (76 cases); Tauc gap 13% low and 23% (31 cases, and 1 with no value). Over amorphous materials of all sorts, they were 1% high and 2% for 50 bond lengths, and 1% high and 13% for 53 coordination numbers. No formation energy or thermal conductivity was compared.", "properties": {"density": {"bar": "met", "least_change_taken_as_resolved": "12%"}, "Young's modulus": {"bar": "missed, with an error in a change of 21% (23% among films), against a bar of 11% and 64% for predicting no change", "least_change_taken_as_resolved": "26%"}, "refractive index": {"bar": "missed, with an error in a change of 4.1% among films, against a bar of 3.5% and 19% for predicting no change", "least_change_taken_as_resolved": "7%"}, "dielectric constant κ": {"bar": "missed, with an error in a change of 37% (45% among films), against a bar of 15% and 90% for predicting no change", "least_change_taken_as_resolved": "57%"}, "Tauc gap": {"bar": "missed, with an error in a change of 23%, against a bar of 9% and 39% for predicting no change", "least_change_taken_as_resolved": "26%"}, "mean bond length": {"bar": "missed, with an error in a change of 2.7% among films, against a bar of 2% and 22% for predicting no change", "least_change_taken_as_resolved": "4%"}, "mean coordination number": {"bar": "missed, with an error in a change of 13% (15% among films), against a bar of 10% and 69% for predicting no change", "least_change_taken_as_resolved": "17%"}}}, "density_g_per_cm3": {"mean": 2.9, "standard_error": 0.011, "cells": 6}, "youngs_modulus_gpa": {"mean": 113.8, "standard_error": 3.576, "cells": 6}, "refractive_index": {"mean": 1.727, "standard_error": 0.004, "cells": 4}, "static_dielectric_constant": {"mean": 9.305, "standard_error": 0.328, "cells": 4}, "tauc_gap_ev": {"mean": 4.419, "standard_error": 0.057, "cells": 4}, "mean_coordination": {"mean": 4.578, "standard_error": 0.03, "cells": 6}, "mean_bond_length_angstrom": {"mean": 1.991, "standard_error": 0.006, "cells": 6}, "formation_energy_ev_per_atom": {"mean": -2.853, "standard_error": 0.01, "cells": 6}, "reuss_lower_bound_on_youngs_modulus_gpa": 103.77, "neighbours": {"Al": {"N": {"number": 0.901, "median_distance_angstrom": 1.854}, "O": {"number": 3.198, "median_distance_angstrom": 1.777}}, "Ca": {"N": {"number": 0.5, "median_distance_angstrom": 2.522}, "O": {"number": 5.462, "median_distance_angstrom": 2.393}}, "Mg": {"N": {"number": 0.63, "median_distance_angstrom": 2.1}, "O": {"number": 4.019, "median_distance_angstrom": 2.026}}, "N": {"Al": {"number": 2.224, "median_distance_angstrom": 1.854}, "Ca": {"number": 0.531, "median_distance_angstrom": 2.522}, "Mg": {"number": 0.694, "median_distance_angstrom": 2.1}, "Si": {"number": 0.571, "median_distance_angstrom": 1.724}}, "O": {"Al": {"number": 1.402, "median_distance_angstrom": 1.777}, "Ca": {"number": 1.029, "median_distance_angstrom": 2.393}, "Mg": {"number": 0.786, "median_distance_angstrom": 2.026}, "Si": {"number": 0.348, "median_distance_angstrom": 1.641}}, "Si": {"N": {"number": 0.903, "median_distance_angstrom": 1.724}, "O": {"number": 3.097, "median_distance_angstrom": 1.641}}}, "spectrum": {"note": "Near and below the gap it includes the defect states that so fast a quench leaves.", "photon_energy_ev": [3.4, 3.9, 4.4, 4.9, 5.4, 5.9, 6.4, 6.9, 7.4], "epsilon_2": [0.0, 0.004, 0.033, 0.105, 0.233, 0.402, 0.598, 0.883, 1.25]}, "notes_on_the_results": {"remarks": ["HSE06's highest filled and lowest empty levels at Γ, which may be a defect's, lie 4.06, 3.88, 4.27, 3.55 eV apart in the cells. It puts the six levels on each side of the gap 0.98 eV further apart, on average, than r²SCAN does.", "Tauc's line is fitted to the cells' mean r²SCAN spectrum of independent electrons, raised by that much, where α is 30,000 to 200,000 cm⁻¹. α first reaches 10,000 cm⁻¹ at 4.85 eV and 100,000 cm⁻¹ at 6.45 eV.", "The cells' own indices are 1.734, 1.715, 1.726, 1.732, and those cells' mean density is 2.890 g/cm³."]}, "run_times": ["melt and quench on the learned potential PET-MAD-S 1.6 (with VASP's single points, to correct its pressure), 6 runs (95 to 102 atoms): 4,323 to 6,095 s each on 4 vCPUs (AMD EPYC, Intel Xeon).", "r²SCAN+rVV10 relaxation in VASP, 6 runs (95 to 102 atoms): 205 to 698 s each on 16 vCPUs (AMD EPYC, Intel Xeon).", "r²SCAN response to a field in VASP, 4 runs (95 to 102 atoms): 683 to 1,395 s each on 16 vCPUs (AMD EPYC, Intel Xeon).", "r²SCAN+rVV10 force constants in VASP, 4 runs (95 to 102 atoms): 555 to 884 s each on 16 vCPUs (AMD EPYC).", "r²SCAN+rVV10 elastic constants in VASP, 6 runs (95 to 102 atoms): 681 to 1,370 s each on 16 vCPUs (AMD EPYC, Intel Xeon).", "HSE06 levels in VASP, 4 runs (95 to 102 atoms): 136 to 238 s each on 16 vCPUs (AMD EPYC, Intel Xeon).", "r²SCAN optical spectrum in VASP, 4 runs (95 to 102 atoms): 376 to 696 s each on 16 vCPUs (AMD EPYC, Intel Xeon)."]}